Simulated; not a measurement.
{"formula": "Ba2Ag2AsP", "space_group": "P-6m2", "property": "Bader charges", "method": {"name": "r²SCAN+rVV10, with Bader's analysis of the density", "program": "our DFT code", "known_error": "In our tests on over 100 crystals, our DFT code's and VASP's mean charges of an element differed by 0.01 e in the median, and by about 0.3 e at most, in perchlorates, where our DFT code's match a calculation with all the electrons."}, "notes": ["Sites are numbered by element in the order of the structure's list, and are given only where an element's atoms differ by 0.05 e or more.", "A Bader charge is not an oxidation state: in a salt it's usually smaller, and in an alloy it also counts how the atoms share the space.", "Our own script averages the atoms' charges, and gives any maximum of the density on a bond between two like atoms of a non-metal or metalloid to those atoms."], "caution": "The crystal's structure or ground state is in some doubt; see the notes after the results.", "values": {"mean_charges_e": {"Ba": 1.34, "Ag": -0.17, "As": -1.11, "P": -1.21}, "charges_of_unlike_sites_e": {"Ag1": -0.14, "Ag2": -0.21}, "mean_basin_volumes_Å3": {"Ba": 26.4, "Ag": 23.4, "As": 30.2, "P": 29.1}}, "structure": {"cell": {"a": 4.548, "c": 8.881}, "sites": [["Ba", "2g", 0, 0, 0.2468], ["Ag", "1c", "1/3", "2/3", 0], ["Ag", "1f", "2/3", "1/3", 0.5], ["As", "1d", "1/3", "2/3", 0.5], ["P", "1e", "2/3", "1/3", 0]], "relaxed_in": "r²SCAN+rVV10", "starting_structure": "a calculated one from the Open Quantum Materials Database"}, "ground_state": {"method": "r²SCAN+rVV10", "program": "our DFT code", "energy_above_hull_meV_per_atom": 4, "magnetic_order": "none"}, "notes_on_the_results": {"notes": ["The remaining notes are on the crystal's structure and ground state.", "In r²SCAN+rVV10, a gap as narrow as this crystal's is often half the real one, or less."]}, "run_times": {"this_property": ["Our DFT code, r²SCAN+rVV10 single point with Bader charges (6 atoms, 320 k-points): 20 s on 4 vCPUs (AMD EPYC)."]}}